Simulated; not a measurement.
{"formula": "SiC", "space_group": "P6_3mc", "property": "surface energy and band edges", "of": {"face": "(0 0 0 1)", "terminations": ["C, with Si at 0.63 Å beneath it as cut", "Si, with C at 0.63 Å beneath it as cut"]}, "method": {"name": "r²SCAN on a slab", "program": "our DFT code"}, "notes": ["The cut breaks 12.2 Si–C (1.90 Å) bonds per nm², for the two new faces together.", "The slab's two sides differ, so its energy and stress are their means, and any pair of numbers is in the order of the terminations.", "The slab is bare and stoichiometric. A learned potential (PET-OMat) chose its cut.", "The remaining notes are on the crystal's structure and ground state.", "The gap in r²SCAN is typically 20 to 30% too narrow, by our tests."], "caution": "Some of these results are doubtful; see the notes after them.", "values": {"mean_surface_energy_J_per_m2": null, "ionisation_energy_eV": null, "electron_affinity_eV": null}, "structure": {"cell": {"a": 3.075, "c": 5.048}, "sites": [["Si", "2b", "1/3", "2/3", 0], ["C", "2b", "1/3", "2/3", 0.3758]], "relaxed_in": "r²SCAN", "starting_structure": "a measured one from the Crystallography Open Database", "slab": {"atoms": 16, "thickness_A": 20.2, "surface_cell": {"a": 3.08, "b": 3.08, "gamma": 120.0}}}, "ground_state": {"method": "r²SCAN", "program": "our DFT code", "energy_above_hull_meV_per_atom": 0, "magnetic_order": "none"}, "notes_on_the_results": {"notes": ["As cut, the slab has an electric field inside, from a polar cut or from charge that passes between its sides, and it wasn't relaxed. Another termination of this face needn't have one. Such a field tilts a slab's levels, and makes its energy depend on its thickness. So its figures are unreliable, and none is given as a value.", "The remaining notes are on the crystal's structure and ground state.", "Another structure of this formula is level with the crystal within the error of its estimate. The estimate rests on a stored DFT result in VASP's r²SCAN, shifted by a fit to the scale of our DFT code's r²SCAN. Only the shift depends on a structure that a learned potential relaxed."], "on_the_method": {"known_error": "None applies, since it gives no value."}}, "run_times": {"this_property": ["The learned potential PET-OMat, first guess at the structure, which DFT may not use (4 atoms): 9 s on 4 vCPUs (Intel Xeon).", "The learned potential PET-OMat, screening and relaxations of candidate slabs, 4 runs (at most 128 atoms): from 35 s (1 face) to 4.1 min (12 faces) on 16 vCPUs (AMD EPYC), summing to 6.3 min.", "Our DFT code, r²SCAN relaxation in a fixed cell (24 atoms, 24 k-points, cell with vacuum, 5 steps): 17 s on 4 vCPUs (AMD EPYC 9R45).", "Our DFT code, r²SCAN relaxation in a fixed cell, 6 runs (cell with vacuum): from 11 s (28 atoms, 16 k-points, 5 steps) to 43 s (40 atoms, 84 k-points, 5 steps) on 16 vCPUs (AMD EPYC), summing to 2.1 min.", "Our DFT code, r²SCAN single point, 14 runs: from 4 s (4 atoms, 245 k-points) to 43 s (4 atoms, 5,040 k-points) on 4 vCPUs, summing to 3.8 min.", "Our DFT code, r²SCAN single point, 5 runs (cell with vacuum): from 9 s (28 atoms, 28 k-points) to 85 s (40 atoms, 180 k-points) on 16 vCPUs (AMD EPYC), summing to 3.8 min.", "Our DFT code, r²SCAN single point with band energies, 2 runs (cell with vacuum): 16 s (32 atoms, 28 k-points, bands at 37 k-points) and 25 s (44 atoms, 16 k-points, bands at 28 k-points) on 16 vCPUs (AMD EPYC).", "Our DFT code, r²SCAN single point with band energies, 2 runs (4 atoms, bands at 1 k-point): 4 s (320 k-points) and 4 s (196 k-points) on 4 vCPUs (Intel Xeon).", "Our DFT code, HSE06 single point with band energies (4 atoms, 320 k-points, bands at 1 k-point): 10 s on 16 vCPUs (Intel Xeon).", "Our DFT code, HSE06 single point, 3 runs (cell with vacuum): from 30 s (24 atoms, 12 k-points) to 5.3 min (28 atoms, 28 k-points) on 16 vCPUs (AMD EPYC), summing to 6.8 min.", "Together these used 5.6 vCPU-hours.", "These runs were for 4 cuts of its faces together."]}}